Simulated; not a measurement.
{"formula": "Sr3Cu2In7", "space_group": "R-3m", "property": "orbital make-up of the electronic states", "method": {"name": "r²SCAN, with Löwdin's projections of the states", "program": "our DFT code", "known_error": "In our tests on 61 crystals, our DFT code and VASP agreed within 0.05 eV on a centre and 1 point on a share nine times in ten, but another choice of orbitals often changes a share by 10 to 60% of itself, and typically moves a centre by 0.1 eV, or by 0.3 for an early metal's d and 0.7 for a metal's p."}, "notes": ["Our DFT code projects the states on free atoms' orbitals, made orthogonal by Löwdin's method, and our own script averages over energy, so counts and shares are approximate.", "A shell's centre is the mean energy of the middle 80% of its filled states, over all its element's atoms, and its marks are the means around their 10% and 90% points. Its count includes its share of the bonds, so a formally empty shell has one too.", "Energies are from the Fermi level, and states are counted down to −12 eV, or −17 for In 5s and In 5p. A shell may have gaps between its marks, so its centre is a mean and needn't be a level. Weight in a distant band can pull a mark far out, and the centre too.", "Densities of states are of both spins, and are converged to about 5%, except beside narrow peaks and in dips. Those at the Fermi level are averaged over about 0.1 eV, so beside a steep edge they take in its tail.", "The rest of the states lies in shells that aren't named, such as most elements' outer s, or in no orbital, as between the atoms. Most metals' empty p shells aren't projected on, so their neighbours' counts and shares take in part of that weight.", "The empty d shell of Sr is projected on for the shares, and not for the counts.", "The d shell of Sr is wide enough to take in part of the neighbours' states, so its weight at the Fermi level can be too high.", "These states are calculated without spin–orbit coupling, which would split In 5p."], "structure": {"cell": {"a": 6.176, "c": 27.797}, "sites": [["Sr", "3a", 0, 0, 0], ["Sr", "6c", 0, 0, 0.1422], ["Cu", "6c", 0, 0, 0.3359], ["In", "3b", 0, 0, 0.5], ["In", "18h", 0.1634, 0.8366, 0.2591]], "relaxed_in": "r²SCAN", "starting_structure": "a calculated one from the Alexandria database"}, "values": {"filled_shells": {"Cu 3d": {"electrons_per_atom": 9.8, "centre_eV": -3.07, "lower_mark_eV": -3.7, "upper_mark_eV": -2.4}, "In 5s": {"electrons_per_atom": 1.2, "centre_eV": -5.47, "lower_mark_eV": -8.4, "upper_mark_eV": -1.5}, "In 5p": {"electrons_per_atom": 2.5, "centre_eV": -2.67, "lower_mark_eV": -6.8, "upper_mark_eV": -0.5}}, "states_at_the_fermi_level_per_eV_per_atom": 0.41, "mean_states_per_eV_per_atom_in_ranges_from_the_fermi_level": {"−1.5 to 0 eV": 0.49, "−0.3 to 0 eV": 0.43, "0 to 0.3 eV": 0.35, "0 to 1.5 eV": 0.34}, "shares_at_the_fermi_level_percent": {"In 5p": 53, "Sr 4d": 28, "In 5s": 10, "Cu 3d": 3, "the rest": 6}, "states_at_the_fermi_level_per_eV_per_atom_of_its_element": {"Sr 4d": 0.45, "Cu 3d": 0.075, "In 5s": 0.069, "In 5p": 0.37}}, "ground_state": {"method": "r²SCAN", "program": "our DFT code", "energy_above_hull_meV_per_atom": 95, "magnetic_order": "none"}, "notes_on_the_results": {"notes": ["Within 1.5 eV of the Fermi level the density of states, per eV and atom and averaged over about 0.1 eV, is highest (0.63) at −1.40 eV. Within 1.5 eV of the Fermi level it is lowest (0.33) at +0.45 eV."]}, "run_times": {"this_property": ["Our DFT code, r²SCAN single point with density of states, 2 runs (12 atoms, 7×7×7 k-mesh, 13×13×13 k-mesh for the density of states): 31 s to 2.4 min each on 16 vCPUs.", "Of these, the runs added for the analysis of the shells (methods run: r²SCAN) used 8.3 vCPU-minutes.", "Of these, the runs added for the analysis of the Fermi level (methods run: r²SCAN) used 38 vCPU-minutes.", "A calculation may also rest on runs that weren't added for it."]}}